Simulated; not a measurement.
{"formula": "SrEuMgWO6", "space_group": "F-43m", "property": "Mössbauer parameters", "of": {"nucleus": "151Eu"}, "method": {"name": "r²SCAN", "program": "dft", "known_error": "In our tests its isomer shifts missed 26 measured ones by 1.3 mm/s on average, of a range of 14."}, "notes": ["The parameters are for atoms at rest. Velocities are for the γ ray of 21.54 keV.", "The isomer shift is against EuF₃, from the density at the nucleus by a straight line that is fitted to the measured shifts of 26 sites. It spreads the shifts of Eu(II) about half as widely again as they are measured. For Eu(III) it has held only in oxides and a fluoride. Beside Cl and Br, r²SCAN left that ion partly divalent, and its shift 4 mm/s too low.", "The values leave out spin–orbit coupling.", "The remaining notes are on the crystal's structure and ground state.", "r²SCAN can make the volume of a compound of divalent Eu 5% too small.", "r²SCAN puts europium's filled 4f states too high, so the real gap may be much wider than r²SCAN's.", "The ground state's two gaps alone don't show whether spin–orbit coupling has inverted the bands.", "With spin–orbit coupling a gap in r²SCAN is usually too narrow, unless the bands are inverted, so it needn't be nearer the real one than the gap without.", "r²SCAN can choose the wrong magnetic order, or give one to a crystal that really has none."], "structure": {"cell": {"a": 7.896}, "sites": [["Sr", "4a", 0, 0, 0], ["Eu", "4b", 0.5, 0.5, 0.5], ["Mg", "4c", 0.25, 0.25, 0.25], ["W", "4d", 0.75, 0.75, 0.75], ["O", "24g", 0.5072, 0.25, 0.25]], "relaxed_in": "r²SCAN", "starting_structure": "a calculated one from the Materials Project"}, "values": {"sites": {"Eu": {"isomer_shift_mm_per_s": -13.2, "quadrupole_coupling_mm_per_s": 0}}}, "ground_state": {"method": "r²SCAN", "program": "dft", "energy_above_hull_meV_per_atom": 16, "magnetic_order": "ferromagnetic"}, "notes_on_the_results": {"notes": ["No hyperfine field is given, since in our tests at Eu and Gd its contact part was 3 to 8 times the whole measured field."]}, "run_times": {"this_property": ["r²SCAN single point with electric field gradients (10 atoms, 8×8×8 k-mesh, spin-polarised): 77 s on 4 vCPUs (Intel Xeon)."]}}